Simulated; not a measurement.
{"formula": "Be", "space_group": "Im-3m", "property": "plasma frequency and Fermi velocity", "method": {"name": "r²SCAN", "program": "The DFT code and BoltzTraP2 26.3.1", "known_error": "In our tests on 28 metals, its plasma frequencies missed the measured ones by 13% in the median and were mostly too high, most of all in the magnets Fe and FeSn, at 1.7 and 2.6 times the measured."}, "notes": ["BoltzTraP2 interpolated the bands from 752 irreducible k-points. The sums over the Fermi surface are at 300 K, without spin–orbit coupling. The plasma frequency is Drude's, unscreened. All electrons are taken to have one mean free path λ, which isn't calculated. Correlations that make electrons heavier are left out.", "The remaining notes are on the crystal's structure and ground state.", "A real form can lie above another if it is made at high pressure or temperature. DFT can also misrank two forms, as r²SCAN puts rutile above anatase, and hcp Co above bcc."], "structure": {"cell": {"a": 2.5}, "sites": [["Be", "2a", 0, 0, 0]], "relaxed_in": "r²SCAN", "starting_structure": "a calculated one from the Materials Project"}, "values": {"plasma_frequency_eV": 7.43, "rms_fermi_velocity_1e5_m_per_s": 12.1, "resistivity_times_mean_free_path_1e-16_ohm_m2": 11.2}, "ground_state": {"method": "r²SCAN", "program": "dft", "energy_above_hull_meV_per_atom": 99, "magnetic_order": "none"}, "notes_on_the_results": {"notes": ["On their own k-mesh, these sums have 0.11 states per eV and atom at the Fermi level.", "The remaining notes are on the crystal's structure and ground state.", "Another structure of this formula, a measured one (COD 9017314) in space group P6_3/mmc, lies 99 meV per atom below the crystal."]}, "run_times": {"this_property": ["r²SCAN single point with band energies, 3 runs (1 atom, 18×18×18 k-mesh): from 4 s (bands at 286 k-points) to 4 s (bands at 320 k-points) on 4 vCPUs (AMD EPYC), summing to 12 s.", "BoltzTraP2, band interpolation and Boltzmann transport, 2 runs (1 atom, 2 bands): 5 s (286 irreducible k-points) and 9 s (752 irreducible k-points) on 4 vCPUs (AMD EPYC).", "Together these used 1.7 vCPU-minutes."]}}